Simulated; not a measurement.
{"material": "VNi₂Ga on CdS(0001)", "family": "metallic compounds on III–V and II–VI semiconductors", "design": {"semiconductor": "CdS", "face": "(0001)", "contact": "VNi2Ga"}, "name": "VNi₂Ga on CdS(0001)", "semiconductor": "CdS", "semiconductor_face": "(0001)", "contact": "VNi2Ga", "contact_structure": "relaxed from COD 1522462", "contact_space_group": "Fm-3m", "spin": "none, so any magnetic order is left out", "terminating_element": null, "segregated_element": null, "method": "Periodic cells of alternating semiconductor and contact, each with two interfaces and its own orientation of the contact, which takes the strain. The learned potential PET-MAD chose each cell's endings and arrangement. Our DFT code then relaxed all but the semiconductor's middle in r²SCAN (PAW, 480 eV). A barrier joins r²SCAN's Fermi level to the bulk's HSE06 band edges through the electrostatic potential in that middle, with spin–orbit coupling in the valence edge. It is the named face's, and the interface energy is the mean of that face's and the opposite one's. The interface energy is against the bulk semiconductor and the strained contact, whose strain energy is the learned potential's, at the chemical potentials given, which are in the middle of any range that is left free, and against the pure element for any added atoms. That with no reservoir has each cell at the potentials that favour it least, of those that the two crystals allow. A relaxation has settled once its forces are under 0.12 eV/Å and the next step promises under 0.03 eV, or once they are under 0.35 eV/Å and two steps have gained under 0.03 eV.", "check_against_measurements": {"summary": "This method failed its comparison with measurements on such contacts. Against 47 published barriers of cleanly laid contacts on III–V crystals, nearly all pure metals and two on an antimony-covered face, it was 0.30 eV off (root mean square), and 0.19 eV too low on average. The difference between two contacts on one crystal was 0.22 eV off, which is worse than the 0.17 eV of predicting none, though the difference between two semiconductors under one metal did beat that. These compounds, the ordered alloys and interface energies are unchecked. So these values are this method's, and aren't known to be a real contact's.", "properties": {}}, "notes": ["with one cell, the barrier is that of the arrangement found, and another search could give a different one", "on this polar face the barrier is rough, as the potential's slope in the semiconductor's middle is followed in a straight line to the face", "every interface is clean and at 0 K; the search lets the outer 3 to 4 Å of each crystal mix, which for a reactive metal can take up most or all of the contact, as that may be only 11 Å thick", "the search is short and can miss the lowest arrangement, and the barriers have no image lowering or band bending", "the k-mesh is shifted to leave out the zone's centre, so states at a band's very edge aren't sampled; a negative barrier means that the Fermi level lies in the band, and its size is rough", "VASP supplied the band edges' small steps from the k-mesh to the true extrema, and the spin–orbit shift", "the search could add or remove outer atoms, so the element that meets the contact needn't be the one that usually ends this face", "the comparison with measurements above has no II–VI crystal; in a separate one, electron barriers on ZnS, ZnTe and CdTe were nearly 0.4 eV too low"], "caution": "Some of these results are doubtful; see the notes after them.", "electron_barrier_eV": 0.22, "hole_barrier_eV": 1.95, "hse06_band_gap_eV": 2.16, "interface_energy_J_per_m2": 0.44, "interface_energy_with_no_reservoir_J_per_m2": 1.26, "values_are": "means over the cells", "cells_without_a_result": 0, "barrier_standard_error_eV": 0.14, "barrier_standard_error_is": "from the 0.14 eV by which such a contact's cells usually scatter", "chemical_potentials_against_the_elements_eV": {"Cd": -0.81, "S": -0.81, "V": -0.41, "Ni": -0.2, "Ga": -0.41}, "cells": [{"contact_face": "(111)", "contact_strains_percent": [2.7, 2.7], "area_angstrom2": 45.2, "formula": "Cd21Ga12Ni25S25V14", "electron_barrier_eV": 0.22, "hole_barrier_eV": 1.95, "interface_energy_J_per_m2": 0.44, "rough_electron_barrier_at_the_opposite_face_eV": 0.68, "k_mesh": [4, 4, 1], "largest_force_eV_per_angstrom": 0.078, "relaxation_settled": true, "thickest_mixed_layer_angstrom": 0.0, "contact_atoms": 51, "contact_atoms_over_3.6_angstrom_from_the_semiconductors": 32, "structure_from_the_learned_potential": {"lattice_angstrom": [[0.0, 7.223, 0.0], [-6.256, -3.612, 0.0], [1.662, 0.852, 39.37]], "species": ["V", "V", "V", "Ni", "Ni", "Ni", "Ga", "Ga", "Ga", "Ni", "Ni", "Ni", "V", "V", "Cd", "S", "S", "S", "Cd", "Cd", "S", "S", "S", "Cd", "Cd", "Cd", "S", "S", "S", "Cd", "Cd", "Cd", "S", "S", "S", "Cd", "Cd", "Cd", "S", "S", "S", "Cd", "Cd", "Cd", "S", "S", "S", "Cd", "Cd", "Cd", "S", "S", "S", "Cd", "Cd", "Cd", "S", "S", "S", "S", "Ni", "V", "V", "V", "Ni", "Ni", "Ni", "Ga", "Ga", "Ga", "Ni", "Ni", "Ni", "V", "V", "V", "Ni", "Ni", "Ni", "Ga", "Ga", "Ga", "Ni", "Ni", "Ni", "V", "V", "V", "Ni", "Ni", "Ni", "Ga", "Ga", "Ga", "Ni", "Ni", "Ni"], "cartesian_positions_angstrom": [[-4.173, -1.697, -17.054], [-0.029, 5.495, -16.983], [-2.074, 1.867, -16.959], [-4.179, 3.107, -16.209], [-2.087, -0.508, -15.886], [-0.016, 3.102, -15.969], [-6.2, -2.954, -15.387], [-2.149, 4.259, -15.381], [-4.185, 0.755, -15.362], [-4.177, -1.615, -14.719], [-0.137, 5.417, -14.625], [-1.954, 1.808, -14.608], [-6.227, -0.518, -13.563], [-2.13, -0.519, -13.52], [-4.176, 3.093, -13.531], [-4.182, -0.804, -12.625], [-0.821, 5.038, -12.475], [-1.27, 1.433, -12.459], [-5.624, 3.264, -11.148], [-2.746, 3.246, -11.141], [-4.178, 0.018, -9.114], [-2.091, 3.597, -8.795], [-0.009, 7.208, -8.795], [-2.229, -1.143, -8.07], [-6.129, -1.144, -8.072], [-4.179, 2.253, -8.0], [-6.256, -1.204, -5.5], [-2.085, 6.019, -5.5], [-4.17, 2.408, -5.5], [-4.17, 0.0, -4.666], [0.0, 0.0, -4.666], [-2.085, 3.612, -4.666], [-4.17, 0.0, -2.112], [0.0, 0.0, -2.112], [-2.085, 3.612, -2.112], [-6.256, -1.204, -1.277], [-2.085, 6.019, -1.277], [-4.17, 2.408, -1.277], [-6.256, -1.204, 1.277], [-2.085, 6.019, 1.277], [-4.17, 2.408, 1.277], [-4.17, 0.0, 2.112], [0.0, 0.0, 2.112], [-2.085, 3.612, 2.112], [-4.17, 0.0, 4.666], [0.0, 0.0, 4.666], [-2.085, 3.612, 4.666], [-6.256, -1.204, 5.5], [-2.085, 6.019, 5.5], [-4.17, 2.408, 5.5], [-2.088, -1.196, 8.052], [-4.173, 2.405, 8.074], [-6.256, -1.203, 8.083], [-6.264, 3.6, 8.838], [-2.086, 3.634, 8.823], [-4.185, 0.009, 8.951], [-5.946, 1.064, 11.047], [-3.31, -0.598, 11.379], [-2.689, 3.23, 11.465], [0.038, 0.728, 11.516], [-2.155, 1.157, 11.967], [-1.342, 5.753, 12.13], [-4.753, 2.512, 12.54], [-0.404, 3.03, 12.603], [-4.268, 0.163, 13.246], [-2.594, 4.036, 13.568], [-0.411, 0.378, 13.692], [-4.616, -2.012, 14.274], [-2.508, 1.596, 14.318], [-0.296, 5.094, 14.344], [-2.417, -0.904, 14.891], [-4.551, 2.879, 14.984], [-0.427, 2.684, 15.106], [-4.516, 0.328, 15.77], [-2.499, 4.003, 15.879], [-0.445, 0.319, 15.995], [-4.605, -2.038, 16.732], [-0.374, 5.043, 16.75], [-2.543, 1.611, 16.756], [-0.421, 2.712, 17.57], [-2.484, -0.852, 17.414], [-4.616, 2.764, 17.491], [-2.516, 3.978, 18.271], [-4.555, 0.343, 18.241], [-0.434, 0.314, 18.46], [-4.587, -2.058, 19.129], [-0.402, 5.135, 19.136], [-2.515, 1.543, 19.146], [-0.405, 2.688, 20.025], [-2.476, -0.864, 19.871], [-4.621, 2.771, 19.966], [-2.506, 3.965, 20.716], [-4.564, 0.332, 20.787], [-0.442, 0.308, 20.917], [-4.567, -2.093, 21.52], [-0.424, 5.051, 21.536], [-2.529, 1.643, 21.548]]}, "structure_relaxed_in_r2scan": {"lattice_angstrom": [[0.0, 7.223, 0.0], [-6.256, -3.612, 0.0], [1.66, 0.862, 39.386]], "species": ["V", "V", "V", "Ni", "Ni", "Ni", "Ga", "Ga", "Ga", "Ni", "Ni", "Ni", "V", "V", "Cd", "S", "S", "S", "Cd", "Cd", "S", "S", "S", "Cd", "Cd", "Cd", "S", "S", "S", "Cd", "Cd", "Cd", "S", "S", "S", "Cd", "Cd", "Cd", "S", "S", "S", "Cd", "Cd", "Cd", "S", "S", "S", "Cd", "Cd", "Cd", "S", "S", "S", "Cd", "Cd", "Cd", "S", "S", "S", "S", "Ni", "V", "V", "V", "Ni", "Ni", "Ni", "Ga", "Ga", "Ga", "Ni", "Ni", "Ni", "V", "V", "V", "Ni", "Ni", "Ni", "Ga", "Ga", "Ga", "Ni", "Ni", "Ni", "V", "V", "V", "Ni", "Ni", "Ni", "Ga", "Ga", "Ga", "Ni", "Ni", "Ni"], "cartesian_positions_angstrom": [[-4.162, -1.754, -17.048], [-0.022, 5.456, -16.997], [-2.077, 1.805, -16.968], [-4.189, 3.045, -16.184], [-2.124, -0.586, -15.938], [-0.044, 3.05, -16.088], [-6.215, -3.011, -15.423], [-2.168, 4.194, -15.365], [-4.207, 0.702, -15.419], [-4.203, -1.636, -14.73], [-0.155, 5.348, -14.652], [-1.958, 1.737, -14.639], [-6.241, -0.576, -13.609], [-2.123, -0.556, -13.534], [-4.184, 3.022, -13.567], [-4.177, -0.868, -12.623], [-0.767, 5.02, -12.466], [-1.326, 1.418, -12.454], [-5.625, 3.289, -11.165], [-2.735, 3.308, -11.166], [-4.172, 0.067, -9.099], [-2.09, 3.642, -8.8], [0.002, 7.252, -8.798], [-2.216, -1.1, -8.078], [-6.13, -1.101, -8.079], [-4.171, 2.311, -8.004], [-6.256, -1.204, -5.5], [-2.085, 6.019, -5.5], [-4.17, 2.408, -5.5], [-4.17, 0.0, -4.666], [0.0, 0.0, -4.666], [-2.085, 3.612, -4.666], [-4.17, 0.0, -2.112], [0.0, 0.0, -2.112], [-2.085, 3.612, -2.112], [-6.256, -1.204, -1.277], [-2.085, 6.019, -1.277], [-4.17, 2.408, -1.277], [-6.256, -1.204, 1.277], [-2.085, 6.019, 1.277], [-4.17, 2.408, 1.277], [-4.17, 0.0, 2.112], [0.0, 0.0, 2.112], [-2.085, 3.612, 2.112], [-4.17, 0.0, 4.666], [0.0, 0.0, 4.666], [-2.085, 3.612, 4.666], [-6.256, -1.204, 5.5], [-2.085, 6.019, 5.5], [-4.17, 2.408, 5.5], [-2.09, -1.175, 8.032], [-4.234, 2.486, 8.06], [-6.347, -1.168, 8.072], [-6.308, 3.66, 9.003], [-2.149, 3.676, 8.969], [-4.246, 0.053, 8.75], [-6.18, 1.256, 11.028], [-3.133, -0.38, 11.113], [-3.133, 3.308, 11.467], [0.004, 1.232, 11.522], [-2.141, 1.428, 11.983], [-1.588, 5.79, 12.333], [-4.726, 2.06, 12.712], [0.076, 3.224, 12.735], [-3.781, -0.132, 13.147], [-2.493, 3.903, 13.495], [-0.346, 0.331, 13.519], [-4.536, -2.097, 14.251], [-2.447, 1.527, 14.356], [-0.294, 5.082, 14.472], [-2.31, -0.992, 14.882], [-4.537, 2.868, 15.018], [-0.418, 2.623, 15.117], [-4.518, 0.291, 15.627], [-2.476, 3.935, 15.894], [-0.401, 0.293, 15.923], [-4.644, -2.09, 16.69], [-0.45, 5.109, 16.853], [-2.493, 1.592, 16.749], [-0.404, 2.704, 17.566], [-2.52, -0.868, 17.384], [-4.588, 2.727, 17.487], [-2.481, 3.958, 18.321], [-4.537, 0.318, 18.162], [-0.416, 0.239, 18.421], [-4.578, -2.08, 19.109], [-0.374, 5.097, 19.203], [-2.496, 1.501, 19.132], [-0.437, 2.627, 20.004], [-2.484, -0.907, 19.838], [-4.543, 2.805, 19.93], [-2.472, 3.952, 20.763], [-4.551, 0.317, 20.718], [-0.416, 0.262, 20.885], [-4.548, -2.068, 21.528], [-0.355, 5.01, 21.617], [-2.518, 1.587, 21.534]]}}], "notes_on_the_results": {"notes": ["in cell 1 the two interfaces together are rich in the semiconductor's anions, as the search could choose among a face's endings and add atoms; a real contact with fewer to draw on could have another barrier", "the search could add or remove atoms at the chemical potentials given, as if from a reservoir, and the interface energy includes what that gained; had the two crystals been their only source, with pure elements left over, the same cells would give 1.26 J/m², or less if those elements reacted in turn", "the calculated gap is 0.2 to 0.4 eV narrower than the measured one"]}, "run_times": ["structure search with the learned potential PET-MAD (97 atoms): 767 s on 16 vCPUs (AMD EPYC).", "r²SCAN relaxation in our DFT code (97 atoms): 278 s on 16 vCPUs (AMD EPYC).", "r²SCAN single point in our DFT code (97 atoms): 401 s on 16 vCPUs (AMD EPYC)."]}